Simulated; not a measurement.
{"formula": "Tb2Ni2Zn", "space_group": "Immm", "property": "surface energy and work function", "of": {"face": "(0 0 1)", "termination": "Tb, with Ni2Zn at 1.63 Å beneath it as cut"}, "method": {"name": "r²SCAN on a slab", "program": "our DFT code", "known_error": "In our r²SCAN tests, work functions were 0.2 eV too low on average and up to 0.7 (37 faces of 16 crystals), and five elements' mean surface energies within 21% of measurement; compounds' are untested."}, "notes": ["The slab has no spin, so any moment that Ni would take up at the face is left out.", "The surface stress is rough: in our test on one face of a metal, it went from 0.8 to 1.9 N/m with the mesh and the thickness.", "The cut breaks 17.8 Tb–Ni (2.80 Å), 17.8 Tb–Tb (3.49 Å) and 17.8 Tb–Zn (3.20 Å) bonds per nm², for the two new faces together.", "The slab is bare and stoichiometric. A learned potential (PET-OMat) chose its cut and starting positions, from which r²SCAN relaxed it. A reconstruction may have been missed, and no other thickness was tried.", "The remaining notes are on the crystal's structure and ground state.", "Tb is calculated as trivalent, with its 4f electrons held in the core, so their moment and levels are left out. Its PAW file is pslibrary's, regenerated with an added f projector that was set by agreement with VASP."], "caution": "The crystal's structure or ground state is in some doubt; see the notes after the results.", "structure": {"cell": {"a": 4.225, "b": 5.325, "c": 8.07}, "sites": [["Tb", "4i", 0, 0, 0.298], ["Ni", "4g", 0, 0.2677, 0], ["Zn", "2b", 0, 0.5, 0.5]], "relaxed_in": "r²SCAN", "starting_structure": "a calculated one from the Materials Project", "slab": {"atoms": 20, "thickness_A": 16.1, "surface_cell": {"a": 4.23, "b": 5.33, "gamma": 90.0}}}, "values": {"surface_energy_J_per_m2": 1.26, "work_function_eV": 2.59, "tensile_surface_stress_averaged_over_directions_N_per_m": 2.9, "outer_atoms_move_out_from_slab_middle_A": {"Tb": -0.16}}, "ground_state": {"method": "r²SCAN", "program": "our DFT code", "energy_above_hull_meV_per_atom": 0, "magnetic_order_without_4f_moments": "none"}, "notes_on_the_results": {"notes": ["The remaining notes are on the crystal's structure and ground state.", "Learned potentials relaxed some other structures of this formula and put them higher, and DFT didn't calculate them, so one may still be lower."]}, "run_times": {"this_property": ["The learned potential PET-OMat, first guess at the structure, which DFT may not use (5 atoms): 8 s on 4 vCPUs (Intel Xeon).", "The learned potential PET-OMat, screening and relaxations of candidate slabs, 4 runs (at most 112 atoms): from 29 s (1 face) to 1.7 min (12 faces) on 16 vCPUs, summing to 3.1 min.", "Our DFT code, r²SCAN relaxation in a fixed cell, 2 runs (20 atoms, cell with vacuum, 4 steps): 55 s (81 k-points) and 1.8 min (63 k-points) on 4 vCPUs.", "Our DFT code, r²SCAN relaxation in a fixed cell, 3 runs (cell with vacuum): from 53 s (40 atoms, 35 k-points, 4 steps) to 97 s (40 atoms, 28 k-points, 5 steps) on 16 vCPUs, summing to 3.4 min.", "Our DFT code, r²SCAN single point, 5 runs: from 58 s (5 atoms, 2,431 k-points) to 3.5 min (20 atoms, 169 k-points, cell with vacuum) on 4 vCPUs (Intel Xeon), summing to 11 min.", "Our DFT code, r²SCAN single point, 5 runs: from 57 s (20 atoms, 121 k-points, cell with vacuum) to 2.5 min (40 atoms, 66 k-points, cell with vacuum) on 16 vCPUs (Intel Xeon), summing to 7.3 min.", "Together these used 4.6 vCPU-hours.", "These runs were for 5 cuts of its faces together."]}}